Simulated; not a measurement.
{"subject": "Segregation of H to the coherent interface of Rh(111) with Ru(0001)", "series": ["Guests at the coherent interface of Rh(111) with Ru(0001), in which the guest changes", "H at the interfaces of Rh (fcc), in which the other material or the faces that meet changes"], "method": "Plane-wave PAW r²SCAN, at a cutoff of 510 eV, with no spin–orbit coupling, zero-point energy or entropy. The periodic cell has 132 sites and one guest for every 0.75 nm² of the interface, 9.3 Å from its images. Its size is fixed, and its second interface, whose atoms are held, is 15.4 Å away across the Rh. The learned potential PET-MAD proposed forms at the interface from 35 starts. r²SCAN relaxed 7 of those forms, mostly the likeliest to be lowest. The perfect crystal, in a cell of 108 sites, was searched likewise. The starts had the guest both on sites and in holes, and an atom that it replaces goes to the perfect crystal. A guest beside a vacancy wasn't tried, and a large one may lie lower there. Nor was it tried on the sites of the Ru or inside that, where it may lie lower. Relaxations ran to 0.015 eV/Å, looser than the program's default, on 6 k-points with a Gaussian smearing of 0.25 eV. Each energy is a single point on 33 k-points, at a smearing of 0.15 eV, with a search for lower electronic states, extrapolated to no smearing. In those the program solves a few k-points and interpolates to the rest, which isn't its default, and the search's trials take a coarser mesh. The other cells' meshes are about as dense. The other methods are such single points on r²SCAN's lowest structures, scaled to their own volume of Rh: PBEsol (480 eV, lengths × 0.9943) and RPBE (480 eV, lengths × 1.0142). Neighbours are an element's atoms up to 1.25 times as far as its nearest. A segregation energy is a form's energy less that of the guest's lowest form in the perfect crystal, so a negative one means that the interface binds it. Whether the guest would dissolve or precipitate isn't tested.", "known_errors": "In our tests on 6 cases at interfaces, twice the area moved the lowest segregation energy by 0.04 eV on average (8% of the mean size, and at most 0.11 eV), and the change in the work of separation by 0.07 eV on average (8% of the mean size, and at most 0.18 eV). Harder searches on other potentials found a form over 0.05 eV lower, in the bulk or at the interface, in none of 20 random cases, and on the faces in 4 of 20. None of those tests had a compound wire or SiO2. ", "lab_check": "Too few measurements could be compared to pass or fail our segregation energies at interfaces. Against the only one, a loosely measured enthalpy at Al's interface with Al₂O₃, r²SCAN bound the guest too weakly, by 57% of the measured size.", "clean_interface": {"method": "r²SCAN", "surface_cells_of_wire_and_partner": [1, 1], "angle_between_their_shortest_lattice_vectors_deg": 0.0, "wire_strain_percent": 0, "partner_principal_strains_percent": [-0.6, -0.6], "wire_thickness_A": 15.4, "partner_thickness_A": 8.5, "wire_atoms_in_a_full_layer": 12, "wire_atoms_added_at_the_interface": 0, "wires_outer_layers": [{"atoms": 12, "spacing_from_the_partners_first_layer_A": 2.16}], "pairs_across_the_interface": {"Rh-Ru": {"shortest_A": 2.66, "within_3.46_A": {"pairs_per_nm2": 48.0, "mean_A": 2.66}}}, "work_of_separation_J_m2": 5.1, "work_of_parting_one_layer_within_the_wire_J_m2": 4.34, "found_by": "learned potentials' searches over translations and the number of the wire's atoms, with the lowest forms relaxed in r²SCAN. The orientation and termination were chosen, and the interface was kept sharp."}, "in_the_perfect_crystal": [{"form": "interstitial", "r²SCAN": {"nearest_site_of_the_clean_cell_A": 1.9, "guest_to_neighbours_A": {"Rh": [1.94, 1.94, 1.94, 1.94, 1.94, 1.94]}, "guest_Voronoi_volume_A3": 7.3, "largest_move_of_the_host_A": 0.04, "guest_Bader_charge_e": -0.1}}, {"form": "interstitial", "r²SCAN": {"nearest_site_of_the_clean_cell_A": 1.64, "guest_to_neighbours_A": {"Rh": [1.74, 1.74, 1.74, 1.74]}, "guest_Voronoi_volume_A3": 8.3, "largest_move_of_the_host_A": 0.1, "guest_Bader_charge_e": -0.18, "above_the_lowest_eV": 0.24}}], "at_the_interface": [{"form": "interstitial, 2.3 Å from the plane", "such_places_per_nm2": 15.99, "r²SCAN": {"nearest_site_of_the_clean_cell_A": 1.86, "guest_to_neighbours_A": {"Rh": [1.9, 1.91, 1.91, 1.99, 1.99, 1.99]}, "guest_Voronoi_volume_A3": 7.4, "largest_move_of_the_host_A": 0.04, "guest_Bader_charge_e": -0.11, "segregation_energy_eV": -0.05}}, {"form": "interstitial, 4.4 Å from the plane", "such_places_per_nm2": 15.99, "r²SCAN": {"nearest_site_of_the_clean_cell_A": 1.88, "guest_to_neighbours_A": {"Rh": [1.91, 1.92, 1.92, 1.96, 1.96, 1.96]}, "guest_Voronoi_volume_A3": 7.3, "largest_move_of_the_host_A": 0.04, "guest_Bader_charge_e": -0.1, "segregation_energy_eV": -0.02}}, {"form": "interstitial, on the plane", "such_places_per_nm2": 15.99, "r²SCAN": {"nearest_site_of_the_clean_cell_A": 1.84, "guest_to_neighbours_A": {"Rh": [1.89, 1.9, 1.9], "Ru": [1.97, 1.97, 1.98]}, "guest_Voronoi_volume_A3": 7.2, "largest_move_of_the_host_A": 0.05, "guest_Bader_charge_e": -0.16, "segregation_energy_eV": 0.06}}, {"form": "interstitial, 2.8 Å from the plane", "such_places_per_nm2": 15.99, "r²SCAN": {"nearest_site_of_the_clean_cell_A": 1.65, "guest_to_neighbours_A": {"Rh": [1.74, 1.74, 1.75, 1.76]}, "guest_Voronoi_volume_A3": 8.4, "largest_move_of_the_host_A": 0.09, "guest_Bader_charge_e": -0.18, "segregation_energy_eV": 0.16}}, {"form": "interstitial, 1.7 Å from the plane", "such_places_per_nm2": 15.99, "r²SCAN": {"nearest_site_of_the_clean_cell_A": 1.61, "guest_to_neighbours_A": {"Rh": [1.72, 1.75, 1.76, 1.76]}, "guest_Voronoi_volume_A3": 8.4, "largest_move_of_the_host_A": 0.11, "guest_Bader_charge_e": -0.18, "segregation_energy_eV": 0.21}}, {"form": "interstitial, 0.7 Å from the plane", "such_places_per_nm2": 15.99, "r²SCAN": {"nearest_site_of_the_clean_cell_A": 1.61, "guest_to_neighbours_A": {"Rh": [1.72, 1.72, 1.72], "Ru": [1.81]}, "guest_Voronoi_volume_A3": 8.3, "largest_move_of_the_host_A": 0.11, "guest_Bader_charge_e": -0.2, "segregation_energy_eV": 0.31}}], "lowest_form": {"segregation_energy_eV": {"r²SCAN": -0.05, "PBEsol": -0.04, "RPBE": -0.04}, "agreement": "In r²SCAN, PBEsol and RPBE the value is within 0.05 eV of zero."}, "cohesion": {"method": "The cell is parted between its two materials by 13 Å of vacuum, with a dipole correction, and relaxed. The change in the work of separation is the guest's energy on the faces less that in its lowest form at the interface (Rice and Wang's measure), so a positive one strengthens it and a negative one embrittles it. This is ideal brittle parting, with no plasticity, and it matters only as far as the guest gathers there. r²SCAN relaxed 5 of the potential's forms on the faces. The two materials stay joined at the cell's second interface.", "lab_check": "This sort missed its lab check, of the sign of a guest's effect on adhesion. With the guest in the lowest form that counted on either face, r²SCAN (in some cases r²SCAN+rVV10) had the right sign in 12 of 13 cases where it lowers a measured adhesion, and in 6 of 11 where it raises one (3 of 11 before we found values on oxides' faces unsound, and stopped counting them). With the guest kept on the wire's face those were 9 of 13 and 9 of 11. Most of the measurements are loose, and a bare face can be far more reactive than a real one.", "doubts": ["Some of these results are doubtful; see the notes after them."], "with_the_guest_on_the_face_of_the_wire": {"form": "added, 1.0 Å beyond the outermost plane of the face of Rh", "r²SCAN": {"guest_to_neighbours_A": {"Rh": [1.84, 1.84, 1.85]}, "largest_move_of_the_host_A": 0.05, "guest_Bader_charge_e": -0.2, "change_in_work_function_eV": 0.02, "segregation_energy_eV": -0.87}, "change_in_work_of_separation_eV_per_guest": {"r²SCAN": -0.82, "PBEsol": -0.77, "RPBE": -0.72}, "at_this_coverage": {"r²SCAN": {"J_m2": -0.18, "percent_of_the_clean_work": -3.4}}, "agreement": "The methods agree on the sign. In r²SCAN, PBEsol and RPBE it lowers the work of this parting, which isn't the easiest. They span 0.10 eV, or 12% of the largest."}, "with_the_guest_on_the_face_of_the_other_material": {"form": "added, 1.1 Å beyond the outermost plane of the face of Ru", "r²SCAN": {"guest_to_neighbours_A": {"Ru": [1.89, 1.9, 1.9]}, "largest_move_of_the_host_A": 0.02, "guest_Bader_charge_e": -0.29, "change_in_work_function_eV": 0.01, "segregation_energy_eV": -0.93}, "change_in_work_of_separation_eV_per_guest": {"r²SCAN": -0.89, "PBEsol": -0.83, "RPBE": -0.79}, "at_this_coverage": {"r²SCAN": {"J_m2": -0.19, "percent_of_the_clean_work": -3.7}}, "agreement": "The methods agree on the sign. In r²SCAN, PBEsol and RPBE it lowers the work of separation of the interface. They span 0.10 eV, or 11% of the largest."}, "notes_on_the_results": {"doubts": ["In r²SCAN, on the faces, the cell without the guest is magnetic, which may be an artefact.", "The clean Rh parts more easily within itself, so this isn't where the joint would break, and its own atoms may also gain by staying on the other face."]}}, "structure": {"about": "The lowest form at the interface, relaxed in r²SCAN, in Å, from the guest outwards. The interface is normal to z.", "cell": [[8.062, 4.654, 0.0], [-8.062, 4.654, 0.0], [1.344, -0.776, 23.932]], "atoms": "H 0.00 0.00 0.00; Rh 1.37 -0.79 -1.06; Rh -1.37 -0.79 -1.06; Rh 0.00 1.59 -1.06; Rh 0.00 -1.58 1.21; Rh 1.36 0.79 1.21; Rh -1.37 0.79 1.21; Rh 0.00 0.01 -3.25; Rh 0.00 -3.11 -1.04; Rh 2.70 1.56 -1.04; Rh -2.70 1.56 -1.04; Rh 2.70 -1.55 1.20; Rh -2.70 -1.55 1.20; Rh 0.00 3.12 1.20; Ru 0.00 0.01 3.37; Rh 1.34 -2.32 -3.24; Rh -1.34 -2.32 -3.24; Rh 2.69 0.01 -3.24; Rh -2.69 0.01 -3.24; Rh 1.34 2.33 -3.24; Rh -1.35 2.33 -3.24; Rh 4.03 -0.77 -1.04; Rh -4.03 -0.77 -1.04; Rh -1.35 3.88 -1.04; Rh 1.34 -3.88 1.20; Rh -1.35 -3.88 1.20; Rh 4.03 0.78 1.20; Rh -4.03 0.78 1.20; Ru -1.35 -2.32 3.36; Ru 1.35 -2.32 3.36; Ru -2.69 0.01 3.36; Ru 2.69 0.01 3.36; Ru -1.34 2.34 3.36; Ru 1.34 2.34 3.36; Rh 0.00 -1.55 -5.43; Rh 1.34 0.78 -5.43; Rh -1.35 0.78 -5.43; Rh -4.03 -2.32 -3.23; Rh -4.03 2.33 -3.23; Rh 5.37 1.55 -1.04; Rh -5.38 1.55 -1.04; Ru 0.00 -1.55 5.48; Ru 1.34 0.78 5.48; Ru -1.35 0.78 5.48; Rh 5.37 -1.55 1.20; Rh -5.38 -1.54 1.20; Ru 0.00 -4.65 3.36; Ru -4.03 -2.32 3.36; Ru 4.03 -2.32 3.36; Rh 2.69 -1.55 -5.43; Rh -2.69 -1.55 -5.43; Rh 0.00 3.11 -5.43; Rh 5.37 0.01 -3.23; Rh -5.38 0.01 -3.23; Ru 2.69 -1.55 5.48; Ru -2.69 -1.55 5.48; Ru 0.00 3.11 5.48; Ru -5.37 0.01 3.36; Ru 5.37 0.01 3.36; Rh -1.35 -3.87 -5.43; Rh 4.03 0.78 -5.43; Rh -4.03 0.78 -5.43; Rh -2.69 3.11 -5.43; Rh -6.72 -0.77 -1.04; Ru 1.34 -3.87 5.48; Ru -1.34 -3.87 5.48; Ru 4.03 0.78 5.48; Ru -4.03 0.78 5.48; Ru 0.00 0.01 7.62; Rh 1.34 -0.77 -7.62; Rh -1.35 -0.77 -7.62; Rh 0.00 1.55 -7.62; Rh -5.38 -1.55 -5.43; Ru 5.37 -1.55 5.48; Ru -5.38 -1.55 5.48; Ru -1.34 -2.32 7.62; Ru 1.34 -2.32 7.62; Ru 2.69 0.01 7.62; Ru -2.69 0.01 7.62; Ru 1.34 2.34 7.62; Ru -1.34 2.34 7.62; Rh 0.00 -3.10 -7.62; Rh 2.69 1.56 -7.62; Rh -2.69 1.55 -7.62; Rh 4.03 -0.77 -7.62; Rh -2.69 -3.10 -7.62; Rh -4.03 -0.77 -7.62; Rh -1.35 3.88 -7.62; Rh -6.72 0.78 -5.43; Rh -8.06 0.00 -3.23; Ru 0.00 -4.65 7.62; Ru 4.03 -2.32 7.62; Ru -4.03 -2.32 7.62; Ru 5.37 0.01 7.62; Ru -5.37 0.01 7.62; Rh -5.38 1.55 -7.62; Rh 0.00 0.01 -9.81; Ru 0.00 -1.55 9.73; Ru 1.34 0.78 9.73; Ru -1.35 0.78 9.73; Rh 1.34 -2.32 -9.81; Rh -1.35 -2.32 -9.81; Rh 2.68 0.01 -9.81; Rh -2.69 0.01 -9.81; Rh 1.34 2.33 -9.81; Rh -1.35 2.33 -9.81; Rh -6.72 -0.77 -7.62; Ru 2.69 -1.55 9.73; Ru -2.69 -1.55 9.73; Ru 0.00 3.11 9.73; Ru 1.34 -3.87 9.73; Ru -1.35 -3.87 9.73; Ru 4.03 0.78 9.73; Ru -4.03 0.78 9.73; Rh -4.03 -2.32 -9.81; Rh -4.03 2.33 -9.81; Rh 5.37 0.01 -9.81; Rh -5.38 0.01 -9.81; Ru 5.37 -1.55 9.73; Ru -5.38 -1.55 9.73; Rh 0.00 0.00 11.89; Rh 1.34 -2.32 11.89; Rh -1.35 -2.32 11.89; Rh 2.69 0.00 11.89; Rh -2.69 0.00 11.89; Rh 1.34 2.33 11.89; Rh -1.35 2.33 11.89; Rh -8.06 0.01 -9.81; Rh 0.00 -4.65 11.89; Rh 4.03 -2.32 11.89; Rh -4.03 -2.32 11.89; Rh 5.37 0.00 11.89; Rh -5.38 0.00 11.89"}, "run_times": ["relaxations with the learned potential PET-MAD, which propose the guest's sites, 4 runs (108 to 132 atoms): 84 to 144 s each on 16 vCPUs (AMD EPYC).", "r²SCAN relaxation, 13 runs (108 to 133 atoms): 135 to 948 s each on 8 vCPUs (AMD EPYC, Intel Xeon).", "r²SCAN single point, with a search for lower electronic states, in the DFT code, 2 runs (108 to 109 atoms): 35 to 41 s each on one H200.", "r²SCAN single point, with a search for lower electronic states, in the DFT code (109 atoms): 37 s on one H100.", "PBEsol stresses of the perfect crystal, for its lattice, in the DFT code (1 atoms): 6 s on 16 vCPUs (AMD EPYC).", "PBEsol single point, with a search for lower electronic states, in the DFT code, 3 runs (108 to 132 atoms): 25 to 65 s each on one H100.", "RPBE stresses of the perfect crystal, for its lattice, in the DFT code (1 atoms): 5 s on 16 vCPUs (AMD EPYC).", "RPBE single point, with a search for lower electronic states, in the DFT code, 3 runs (108 to 132 atoms): 22 to 29 s each on one H200.", "r²SCAN single point, with a search for lower electronic states, in the DFT code, 7 runs (132 to 133 atoms): 794 to 2,552 s each on 16 vCPUs (AMD EPYC, Intel Xeon).", "PBEsol single point, with a search for lower electronic states, in the DFT code (133 atoms): 652 s on 16 vCPUs (Intel Xeon 6975P-C).", "PBEsol single point, with a search for lower electronic states, in the DFT code (132 atoms): 28 s on one H200.", "RPBE single point, with a search for lower electronic states, in the DFT code (133 atoms): 591 s on 16 vCPUs (AMD EPYC).", "r²SCAN relaxation, 7 runs (132 to 133 atoms): 440 to 1,253 s each on 16 vCPUs (AMD EPYC 9R45, Intel Xeon, Intel Xeon 6975P-C).", "r²SCAN single point, with a search for lower electronic states, in the DFT code, in which at least one calculation stopped for want of memory (132 atoms): 9,055 s on 16 vCPUs (Intel Xeon).", "r²SCAN single point, with a search for lower electronic states, in the DFT code, 4 runs (132 to 133 atoms): 2,451 to 3,418 s each on 32 vCPUs (AMD EPYC, Intel Xeon).", "PBEsol single point, with a search for lower electronic states, in the DFT code, 3 runs (133 atoms): 1,084 to 1,353 s each on 32 vCPUs (AMD EPYC 9755, Intel Xeon).", "RPBE single point, with a search for lower electronic states, in the DFT code, 3 runs (133 atoms): 916 to 2,021 s each on 32 vCPUs (AMD EPYC, AMD EPYC 9755, Intel Xeon).", "RPBE single point, with a search for lower electronic states, in the DFT code (132 atoms): 66 s on one H100."]}